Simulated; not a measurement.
{"formula": "La2Fe2O3S2", "space_group": "I4/mmm", "property": "magnetic ground state among collinear orders", "method": {"name": "r²SCAN", "program": "dft", "known_error": "On insulators without a U in our tests, it told rightly whether a magnet has a net moment or is an antiferromagnet in 124 of 135, missed measured ordered moments by 0.4 μB on average, and gave an order to 9 of 22 that really have none. Its competing phases and elements may have used one too. Put on one zero, their energies agreed within 0.13 meV per atom in nine of ten, but about one magnetic run in fifty ended in another state."}, "notes": ["The moments are spins alone, and a site's is that within a sphere whose radius is about 0.4 of its atom's shortest bond.", "r²SCAN puts the magnetic metals Cr, Fe and Co too low in energy beside many of their compounds, so this crystal's energy above the hull may be too high."], "caution": "Some of these results are doubtful; see the notes after them.", "structure": {"cell": {"a": 4.027, "c": 18.016}, "sites": [["La", "4e", 0, 0, 0.1809], ["Fe", "4c", 0, 0.5, 0], ["O", "2a", 0, 0, 0], ["O", "4d", 0, 0.5, 0.25], ["S", "4e", 0, 0, 0.408]], "relaxed_in": "r²SCAN", "starting_structure": "a calculated one from the Open Quantum Materials Database"}, "values": {"magnetic_order": "antiferromagnetic", "kind_of_order_is_decided_in_this_method": true, "net_moment_μB_per_formula_unit": 0.0, "site_moments_μB": {"Fe": [3.22, -3.22], "S": [0.14, -0.14, 0.0]}, "list_of_orders": [{"order": "the ground state's order (spins opposed in half of the Fe–Fe pairs at 2.85 Å, half at 4.03 Å and half at 9.01 Å)", "energy_meV_per_magnetic_atom": -53}, {"order": "spins opposed in half of the Fe–Fe pairs at 2.85 Å, all at 4.03 Å and none at 9.01 Å", "energy_meV_per_magnetic_atom": -27}, {"order": "spins opposed in half of the Fe–Fe pairs at 2.85 Å, all at 4.03 Å and all at 9.01 Å", "energy_meV_per_magnetic_atom": -27}, {"order": "spins opposed in all of the Fe–Fe pairs at 2.85 Å, none at 4.03 Å and none at 9.01 Å", "energy_meV_per_magnetic_atom": -5.2}, {"order": "parallel spins", "energy_meV_per_magnetic_atom": 0}]}, "ground_state": {"method": "r²SCAN", "program": "dft", "energy_above_hull_meV_per_atom": 30}, "notes_on_the_results": {"notes": ["By their coarse meshes of k-points, the list's energies can be several meV off.", "Spins are opposed in half of the Fe–Fe pairs at 2.85 Å and in half at 4.03 Å. The pairs that O bridges at over 140° are Fe–O–Fe at 4.03 Å (180°), all opposed.", "This is the lowest state found from nine collinear starts. The list's distances and energies, per Fe, are from rougher runs with fewer k-points, on the structure relaxed from parallel spins. With the full k-points, and relaxed only where that promised a gain, this state lies 53 meV per Fe below parallel spins. Relaxing this order promised next to no gain, so its structure is the one to which the parallel start relaxed. The list leaves out further states, from −9.6 up. In the list, the state at 0 is a metal.", "Without a U, the gap in r²SCAN of a compound with moments on an open d shell can be several times too narrow."]}}